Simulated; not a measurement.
{"material": "amorphous Hf₀.₆Zr₀.₄O₂ on SiGe₃", "family": "amorphous insulators on silicon, germanium and other cubic channels", "design": {"channel": "SiGe3", "host": "Hf", "guest": "Zr", "share": 0.4, "nitrogen": 0}, "what": "one periodic stack of amorphous Hf₀.₆Zr₀.₄O₂ and SiGe₃(001), with two interfaces", "formula": "Hf24Zr16Ge64O96Si24", "method": "A stack is periodic, with two abrupt interfaces on SiGe₃(001), and has no native oxide, interlayer, hydrogen or fixed charge. The insulator has just enough extra anions to take the electrons of the faces' cut bonds. The channel is an unstrained, ordered cell of eight atoms, and not a random alloy. The insulator was melted and quenched between the faces by the learned potential PET-MAD, with every mass set to 25 u, under restraints that keep the channel whole, its back bonds free of anions, the anions apart and the film unpolarised. Then r²SCAN relaxed it for up to about eight steps at one k-point, with the channel's inner planes held, and lined up the two sides by the potentials at their atoms. The insulator's edges are medians over 6 cells of the glass alone, which PET-MAD quenched and r²SCAN relaxed. They are from PBE0 with 1/ε∞ of exact exchange, in one snapshot of PET-MAD's zero-point and 300 K vibrations. The channel's edges are HSE06's at r²SCAN's lattice, with the valence edge raised as spin–orbit coupling raises r²SCAN's. The code is our DFT code, but for the channel's lattice and spin–orbit shift and the glass's ε∞, which are VASP's.", "check_against_measurements": {"summary": "This method failed its check, against internal photoemission from one group on 12 channels and photoemission from seven groups on silicon. Between channels, a change in the insulator's conduction edge over the channel's valence edge was 0.68 eV off (root mean square), where 0.5 was allowed and predicting no change gives 0.70. A change of insulator was 0.69 eV off for electrons, against 0.64, and 0.87 for holes, against 0.92. Without silica, both were about twice as far off as predicting no change. Against internal photoemission, the conduction edges of insulators other than silica lay 0.5 eV too low on silicon, on average, and 0.5 eV too high on germanium. Barriers for holes were 0.7 eV too high on average, and Al₂O₃'s and HfO₂'s on silicon 0.9 to 2.3 eV too high. Nine of the alloy channels weren't compared, SiGe among them. The channel's gap, which the barrier for electrons subtracts, is unchecked, as are the density, the permittivity and the bonds.", "properties": {}}, "caveats": ["The potential feels no long-range field, and it sets where the ions near the interface end up, and so the interface's dipole. Melting eight pairs again in r²SCAN moved their mean barriers by up to 0.7 eV, and the standard errors leave that out.", "A stack has a gap if r²SCAN gives it over 0.3 eV at its one k-point. The others are averaged in, and the mean is unsound if they are the majority.", "By our own rule, a cell is partly crystallised if its cations' strongest Bragg peak is over half a perfect crystal's. Glassy ones have 0.15 to 0.4 of it, and some lie between.", "The hybrid's gaps of these glasses can miss those of real films by about 2 eV either way. Silica's is 9.9 eV against a measured 8.9 (Afanas'ev and Stesmans, 2000)."], "this_stack": {"electron_barrier_ev": 1.878, "hole_barrier_ev": 3.102, "r2scan_gap_at_one_k_point_ev": 1.088}, "mean_of_all_stacks": {"electron_barrier_ev": 2.026, "hole_barrier_ev": 2.954, "percent_with_a_gap": 100.0}, "partly_crystallised": false, "strongest_bragg_peak_of_the_cations": 0.251, "mean_atom_of_the_channel_faces": {"bonds_to_insulator_anions": 2.062, "bonds_to_insulator_cations": 0.0, "bonds_along_the_face": 0.0, "share_with_under_four_bonds": 0.0}, "largest_force_left_ev_angstrom": 0.097, "quench_ps": 13.8, "structure_from_learned_potential": {"lattice_angstrom": [[11.229, 0.0, 0.0], [0.0, 11.229, 0.0], [0.0, 0.0, 31.344]], "sites_fractional": [["Ge", 0.9982, 0.9808, 0.4518], ["Ge", 0.2597, 0.2582, 0.4682], ["Ge", 0.9745, 0.4768, 0.4406], ["Ge", 0.2639, 0.7694, 0.4523], ["Ge", 0.4787, 0.9824, 0.4392], ["Ge", 0.7605, 0.2787, 0.4462], ["Ge", 0.4852, 0.4716, 0.4516], ["Ge", 0.7703, 0.7866, 0.4452], ["Ge", 0.3517, 0.1311, 0.4042], ["Ge", 0.366, 0.6145, 0.4079], ["Ge", 0.8754, 0.1227, 0.4077], ["Ge", 0.8627, 0.6245, 0.4012], ["Si", 0.133, 0.3661, 0.4074], ["Si", 0.1295, 0.8753, 0.4032], ["Si", 0.6236, 0.3811, 0.4003], ["Si", 0.63, 0.8824, 0.3975], ["Si", 0.2463, 0.9976, 0.358], ["Si", 0.2447, 0.4947, 0.3608], ["Si", 0.7537, 0.0064, 0.358], ["Si", 0.7437, 0.5012, 0.3568], ["Ge", 0.0044, 0.2473, 0.3616], ["Ge", 0.0013, 0.749, 0.3599], ["Ge", 0.4963, 0.247, 0.36], ["Ge", 0.4984, 0.7441, 0.3608], ["Ge", 0.1264, 0.1236, 0.3135], ["Ge", 0.3736, 0.3764, 0.3135], ["Ge", 0.1264, 0.6236, 0.3135], ["Ge", 0.3736, 0.8764, 0.3135], ["Ge", 0.6264, 0.1236, 0.3135], ["Ge", 0.8736, 0.3764, 0.3135], ["Ge", 0.6264, 0.6236, 0.3135], ["Ge", 0.8736, 0.8764, 0.3135], ["Ge", 0.0014, 0.9986, 0.2677], ["Ge", 0.2486, 0.2514, 0.2677], ["Ge", 0.0014, 0.4986, 0.2677], ["Ge", 0.2486, 0.7514, 0.2677], ["Ge", 0.5014, 0.9986, 0.2677], ["Ge", 0.7486, 0.2514, 0.2677], ["Ge", 0.5014, 0.4986, 0.2677], ["Ge", 0.7486, 0.7514, 0.2677], ["Ge", 0.3736, 0.1236, 0.2229], ["Ge", 0.3736, 0.6236, 0.2229], ["Ge", 0.8736, 0.1236, 0.2229], ["Ge", 0.8736, 0.6236, 0.2229], ["Si", 0.1264, 0.3764, 0.2229], ["Si", 0.1264, 0.8764, 0.2229], ["Si", 0.6264, 0.3764, 0.2229], ["Si", 0.6264, 0.8764, 0.2229], ["Si", 0.2486, 0.9986, 0.1791], ["Si", 0.2486, 0.4986, 0.1791], ["Si", 0.7486, 0.9986, 0.1791], ["Si", 0.7486, 0.4986, 0.1791], ["Ge", 0.0014, 0.2514, 0.1791], ["Ge", 0.0014, 0.7514, 0.1791], ["Ge", 0.5014, 0.2514, 0.1791], ["Ge", 0.5014, 0.7514, 0.1791], ["Ge", 0.1264, 0.1236, 0.1343], ["Ge", 0.3736, 0.3764, 0.1343], ["Ge", 0.1264, 0.6236, 0.1343], ["Ge", 0.3736, 0.8764, 0.1343], ["Ge", 0.6264, 0.1236, 0.1343], ["Ge", 0.8736, 0.3764, 0.1343], ["Ge", 0.6264, 0.6236, 0.1343], ["Ge", 0.8736, 0.8764, 0.1343], ["Ge", 0.0024, 0.9944, 0.0905], ["Ge", 0.2569, 0.2449, 0.091], ["Ge", 0.0021, 0.4972, 0.0888], ["Ge", 0.2583, 0.7479, 0.0866], ["Ge", 0.5067, 0.9946, 0.085], ["Ge", 0.7486, 0.2517, 0.0856], ["Ge", 0.5071, 0.5004, 0.0866], ["Ge", 0.7502, 0.7496, 0.0871], ["Ge", 0.3789, 0.1259, 0.0426], ["Ge", 0.3907, 0.6289, 0.0385], ["Ge", 0.8707, 0.1088, 0.0457], ["Ge", 0.8782, 0.6215, 0.0429], ["Si", 0.1351, 0.3713, 0.0503], ["Si", 0.1337, 0.8796, 0.0465], ["Si", 0.6325, 0.3849, 0.0387], ["Si", 0.6375, 0.8736, 0.0383], ["Si", 0.2251, 0.0266, 0.004], ["Si", 0.2697, 0.4777, 0.0078], ["Si", 0.7848, 0.9681, 0.9955], ["Si", 0.7443, 0.524, 0.9944], ["Ge", 0.0205, 0.2267, 0.0111], ["Ge", 0.0023, 0.763, 0.0018], ["Ge", 0.4798, 0.2788, 0.997], ["Ge", 0.5413, 0.7416, 0.9832], ["O", 0.1138, 0.8782, 0.7529], ["Hf", 0.7531, 0.7263, 0.5971], ["O", 0.402, 0.4455, 0.6174], ["Hf", 0.756, 0.6013, 0.9001], ["O", 0.0306, 0.4731, 0.5582], ["O", 0.2656, 0.2298, 0.5893], ["O", 0.547, 0.015, 0.4915], ["Hf", 0.4695, 0.5389, 0.5607], ["Zr", 0.5043, 0.3375, 0.7923], ["Hf", 0.2749, 0.327, 0.8557], ["O", 0.2779, 0.4597, 0.8945], ["O", 0.1296, 0.2763, 0.7243], ["O", 0.1153, 0.9221, 0.6515], ["Hf", 0.6079, 0.0243, 0.6156], ["O", 0.8697, 0.3797, 0.467], ["Zr", 0.8809, 0.3254, 0.9133], ["Hf", 0.185, 0.405, 0.5712], ["Zr", 0.4342, 0.8585, 0.7604], ["O", 0.8115, 0.4788, 0.9514], ["O", 0.3279, 0.8126, 0.7024], ["O", 0.7938, 0.8155, 0.7788], ["Hf", 0.5077, 0.1984, 0.5137], ["O", 0.5477, 0.0156, 0.7536], ["O", 0.8776, 0.0586, 0.824], ["Hf", 0.9024, 0.6042, 0.7022], ["Hf", 0.7413, 0.8615, 0.7074], ["O", 0.0514, 0.7234, 0.9491], ["O", 0.7975, 0.0119, 0.744], ["O", 0.5683, 0.79, 0.7231], ["O", 0.121, 0.6709, 0.6714], ["Zr", 0.8887, 0.0622, 0.6173], ["O", 0.6836, 0.7668, 0.6552], ["O", 0.3141, 0.988, 0.7823], ["O", 0.1031, 0.0266, 0.8105], ["Hf", 0.012, 0.7999, 0.8925], ["O", 0.7497, 0.4416, 0.8753], ["O", 0.6172, 0.4742, 0.7925], ["O", 0.1714, 0.4383, 0.6322], ["O", 0.1282, 0.1245, 0.9876], ["O", 0.7378, 0.2068, 0.9034], ["O", 0.8772, 0.8731, 0.6065], ["O", 0.3282, 0.7194, 0.6243], ["Zr", 0.2084, 0.4034, 0.7609], ["Hf", 0.1771, 0.7235, 0.7308], ["O", 0.7488, 0.6368, 0.7282], ["O", 0.5026, 0.1232, 0.5722], ["Zr", 0.5667, 0.1811, 0.8888], ["Hf", 0.2653, 0.7643, 0.5631], ["O", 0.1965, 0.7547, 0.503], ["Hf", 0.0062, 0.6286, 0.5352], ["O", 0.3022, 0.0616, 0.6973], ["O", 0.6491, 0.2518, 0.8265], ["O", 0.6634, 0.6287, 0.9674], ["O", 0.5272, 0.7938, 0.9301], ["O", 0.1062, 0.4765, 0.8058], ["Hf", 0.2908, 0.9283, 0.6533], ["O", 0.5133, 0.2485, 0.9434], ["O", 0.3454, 0.423, 0.8042], ["O", 0.2117, 0.1683, 0.8827], ["O", 0.4716, 0.9184, 0.6422], ["O", 0.8345, 0.5595, 0.8054], ["Zr", 0.2918, 0.0131, 0.9022], ["Zr", 0.5074, 0.7288, 0.6595], ["Hf", 0.4663, 0.139, 0.7159], ["O", 0.0365, 0.4133, 0.9026], ["O", 0.842, 0.6655, 0.5467], ["O", 0.0351, 0.5829, 0.4754], ["O", 0.1423, 0.9216, 0.8838], ["O", 0.5272, 0.5327, 0.5003], ["O", 0.0201, 0.6497, 0.7525], ["O", 0.4452, 0.5846, 0.6821], ["O", 0.4079, 0.3347, 0.4705], ["O", 0.6374, 0.8769, 0.574], ["O", 0.2414, 0.5395, 0.7218], ["O", 0.747, 0.1088, 0.5883], ["Hf", 0.2791, 0.5576, 0.6568], ["O", 0.8891, 0.8715, 0.4693], ["O", 0.9195, 0.3029, 0.8428], ["Zr", 0.1755, 0.0963, 0.5467], ["O", 0.4334, 0.7308, 0.5422], ["O", 0.6637, 0.7039, 0.8614], ["O", 0.1682, 0.2481, 0.8066], ["O", 0.1863, 0.5473, 0.9751], ["O", 0.0922, 0.7289, 0.5812], ["Hf", 0.702, 0.1129, 0.7826], ["O", 0.5888, 0.6309, 0.5976], ["Zr", 0.1373, 0.548, 0.914], ["O", 0.1374, 0.6735, 0.8649], ["Zr", 0.2014, 0.8676, 0.8196], ["O", 0.0328, 0.1017, 0.5809], ["O", 0.7243, 0.9955, 0.663], ["O", 0.8825, 0.6436, 0.6378], ["Zr", 0.0048, 0.6161, 0.8169], ["O", 0.9083, 0.1841, 0.6627], ["O", 0.4723, 0.0305, 0.8999], ["Hf", 0.8085, 0.0369, 0.8906], ["O", 0.3345, 0.1399, 0.5017], ["O", 0.891, 0.8719, 0.987], ["O", 0.8557, 0.8702, 0.8947], ["O", 0.6674, 0.7619, 0.4875], ["O", 0.4377, 0.2591, 0.8503], ["O", 0.3606, 0.2501, 0.7493], ["Zr", 0.4286, 0.2699, 0.6074], ["O", 0.2639, 0.9408, 0.5788], ["Hf", 0.78, 0.3853, 0.8126], ["Zr", 0.6873, 0.6798, 0.788], ["O", 0.3576, 0.8783, 0.8595], ["O", 0.8181, 0.2543, 0.7663], ["O", 0.9191, 0.6359, 0.8817], ["O", 0.6621, 0.2372, 0.4872], ["O", 0.9113, 0.8115, 0.6974], ["O", 0.513, 0.1715, 0.6551], ["O", 0.2844, 0.9653, 0.9624], ["O", 0.087, 0.0312, 0.4947], ["O", 0.2842, 0.5498, 0.5549], ["O", 0.9328, 0.2872, 0.9713], ["Hf", 0.9474, 0.9407, 0.7759], ["O", 0.3983, 0.8597, 0.4663], ["O", 0.9584, 0.1354, 0.9017], ["O", 0.2905, 0.7444, 0.7827], ["O", 0.9263, 0.4332, 0.7105], ["O", 0.1688, 0.284, 0.5159], ["O", 0.4939, 0.3471, 0.5532], ["Hf", 0.5384, 0.8627, 0.8706], ["O", 0.0116, 0.8098, 0.8222], ["O", 0.735, 0.0152, 0.9509], ["O", 0.5925, 0.2348, 0.7475], ["O", 0.3624, 0.3836, 0.987], ["O", 0.0144, 0.0901, 0.7418], ["Hf", 0.0096, 0.787, 0.6376], ["Zr", 0.1889, 0.11, 0.7549], ["Hf", 0.0338, 0.1626, 0.8456], ["O", 0.6521, 0.0132, 0.8523], ["Zr", 0.9457, 0.2553, 0.7163], ["Hf", 0.5505, 0.8474, 0.5198], ["O", 0.5366, 0.7956, 0.8074]]}, "structure_after_r2scan": {"lattice_angstrom": [[11.229, 0.0, 0.0], [0.0, 11.229, 0.0], [0.0, 0.0, 31.344]], "sites_fractional": [["Ge", 0.9956, 0.9785, 0.4487], ["Ge", 0.2582, 0.2634, 0.4646], ["Ge", 0.9714, 0.4811, 0.4443], ["Ge", 0.2666, 0.7744, 0.4465], ["Ge", 0.4826, 0.9867, 0.4372], ["Ge", 0.7594, 0.2782, 0.4455], ["Ge", 0.4843, 0.474, 0.4497], ["Ge", 0.7665, 0.7896, 0.4457], ["Ge", 0.3522, 0.1329, 0.4037], ["Ge", 0.3672, 0.6147, 0.4062], ["Ge", 0.8751, 0.124, 0.4075], ["Ge", 0.8628, 0.6267, 0.4034], ["Si", 0.1301, 0.375, 0.4088], ["Si", 0.129, 0.8782, 0.4005], ["Si", 0.6261, 0.3832, 0.4002], ["Si", 0.6326, 0.885, 0.397], ["Si", 0.248, 0.9999, 0.3567], ["Si", 0.2443, 0.4958, 0.3598], ["Si", 0.7556, 0.008, 0.3571], ["Si", 0.7464, 0.5037, 0.3569], ["Ge", 0.0052, 0.2505, 0.3618], ["Ge", 0.0001, 0.7484, 0.3592], ["Ge", 0.498, 0.2493, 0.3595], ["Ge", 0.5003, 0.746, 0.3601], ["Ge", 0.1264, 0.1236, 0.3135], ["Ge", 0.3736, 0.3764, 0.3135], ["Ge", 0.1264, 0.6236, 0.3135], ["Ge", 0.3736, 0.8764, 0.3135], ["Ge", 0.6264, 0.1236, 0.3135], ["Ge", 0.8736, 0.3764, 0.3135], ["Ge", 0.6264, 0.6236, 0.3135], ["Ge", 0.8736, 0.8764, 0.3135], ["Ge", 0.0014, 0.9986, 0.2677], ["Ge", 0.2486, 0.2514, 0.2677], ["Ge", 0.0014, 0.4986, 0.2677], ["Ge", 0.2486, 0.7514, 0.2677], ["Ge", 0.5014, 0.9986, 0.2677], ["Ge", 0.7486, 0.2514, 0.2677], ["Ge", 0.5014, 0.4986, 0.2677], ["Ge", 0.7486, 0.7514, 0.2677], ["Ge", 0.3736, 0.1236, 0.2229], ["Ge", 0.3736, 0.6236, 0.2229], ["Ge", 0.8736, 0.1236, 0.2229], ["Ge", 0.8736, 0.6236, 0.2229], ["Si", 0.1264, 0.3764, 0.2229], ["Si", 0.1264, 0.8764, 0.2229], ["Si", 0.6264, 0.3764, 0.2229], ["Si", 0.6264, 0.8764, 0.2229], ["Si", 0.2486, 0.9986, 0.1791], ["Si", 0.2486, 0.4986, 0.1791], ["Si", 0.7486, 0.9986, 0.1791], ["Si", 0.7486, 0.4986, 0.1791], ["Ge", 0.0014, 0.2514, 0.1791], ["Ge", 0.0014, 0.7514, 0.1791], ["Ge", 0.5014, 0.2514, 0.1791], ["Ge", 0.5014, 0.7514, 0.1791], ["Ge", 0.1264, 0.1236, 0.1343], ["Ge", 0.3736, 0.3764, 0.1343], ["Ge", 0.1264, 0.6236, 0.1343], ["Ge", 0.3736, 0.8764, 0.1343], ["Ge", 0.6264, 0.1236, 0.1343], ["Ge", 0.8736, 0.3764, 0.1343], ["Ge", 0.6264, 0.6236, 0.1343], ["Ge", 0.8736, 0.8764, 0.1343], ["Ge", 0.0002, 0.9954, 0.0909], ["Ge", 0.2552, 0.2454, 0.0908], ["Ge", 0.0011, 0.497, 0.0889], ["Ge", 0.2569, 0.7485, 0.087], ["Ge", 0.5042, 0.9955, 0.0856], ["Ge", 0.7471, 0.2521, 0.0864], ["Ge", 0.5041, 0.5021, 0.0863], ["Ge", 0.7498, 0.7479, 0.0872], ["Ge", 0.3741, 0.1227, 0.0419], ["Ge", 0.3841, 0.6281, 0.0378], ["Ge", 0.8701, 0.1126, 0.046], ["Ge", 0.8742, 0.617, 0.0417], ["Si", 0.132, 0.371, 0.0495], ["Si", 0.1281, 0.8763, 0.0467], ["Si", 0.6265, 0.3811, 0.0386], ["Si", 0.6345, 0.874, 0.0394], ["Si", 0.2169, 0.0239, 0.0047], ["Si", 0.2656, 0.4761, 0.0067], ["Si", 0.7825, 0.9695, 0.9982], ["Si", 0.7347, 0.5206, 0.9947], ["Ge", 0.0167, 0.229, 0.0095], ["Ge", 0.9947, 0.7614, 0.0021], ["Ge", 0.4734, 0.2756, 0.9965], ["Ge", 0.5346, 0.7421, 0.9857], ["O", 0.0906, 0.8791, 0.7506], ["Hf", 0.7258, 0.7294, 0.5958], ["O", 0.3829, 0.4495, 0.6135], ["Hf", 0.7327, 0.5941, 0.8997], ["O", 0.006, 0.4393, 0.5653], ["O", 0.2562, 0.2291, 0.5873], ["O", 0.539, 0.0181, 0.4912], ["Hf", 0.4496, 0.5434, 0.5583], ["Zr", 0.4797, 0.3329, 0.7896], ["Hf", 0.2548, 0.3188, 0.8537], ["O", 0.2626, 0.4529, 0.8919], ["O", 0.1091, 0.2688, 0.7216], ["O", 0.0836, 0.9296, 0.6436], ["Hf", 0.5929, 0.0259, 0.615], ["O", 0.8681, 0.377, 0.4675], ["Zr", 0.8642, 0.3188, 0.9121], ["Hf", 0.1721, 0.397, 0.5706], ["Zr", 0.411, 0.8555, 0.7588], ["O", 0.7938, 0.4727, 0.9504], ["O", 0.3019, 0.8105, 0.7009], ["O", 0.7734, 0.8073, 0.7798], ["Hf", 0.5027, 0.2036, 0.5116], ["O", 0.5193, 0.0178, 0.7507], ["O", 0.8631, 0.0483, 0.8262], ["Hf", 0.8772, 0.6022, 0.7007], ["Hf", 0.7176, 0.8543, 0.7074], ["O", 0.0347, 0.716, 0.9487], ["O", 0.7769, 0.0023, 0.7444], ["O", 0.5431, 0.7897, 0.7211], ["O", 0.1021, 0.6754, 0.6697], ["Zr", 0.8968, 0.0587, 0.6112], ["O", 0.6633, 0.7588, 0.6549], ["O", 0.2928, 0.9819, 0.7822], ["O", 0.0861, 0.0203, 0.8106], ["Hf", 0.9899, 0.7897, 0.8924], ["O", 0.7271, 0.4352, 0.8742], ["O", 0.5935, 0.4675, 0.792], ["O", 0.1601, 0.4326, 0.6323], ["O", 0.1235, 0.1238, 0.987], ["O", 0.7191, 0.2026, 0.9004], ["O", 0.8558, 0.8715, 0.6035], ["O", 0.2992, 0.7282, 0.6224], ["Zr", 0.1871, 0.3971, 0.7577], ["Hf", 0.1541, 0.7215, 0.7302], ["O", 0.7249, 0.635, 0.7276], ["O", 0.4965, 0.1302, 0.5706], ["Zr", 0.5468, 0.1712, 0.8871], ["Hf", 0.2381, 0.7567, 0.5572], ["O", 0.1978, 0.7664, 0.4963], ["Hf", 0.9631, 0.5945, 0.5453], ["O", 0.275, 0.0529, 0.6955], ["O", 0.6268, 0.2369, 0.8214], ["O", 0.6521, 0.6267, 0.9692], ["O", 0.513, 0.7916, 0.9324], ["O", 0.0826, 0.4731, 0.8011], ["Hf", 0.2643, 0.9188, 0.6482], ["O", 0.5021, 0.2391, 0.9427], ["O", 0.3224, 0.4163, 0.8017], ["O", 0.1899, 0.1637, 0.8814], ["O", 0.4439, 0.9217, 0.6395], ["O", 0.8119, 0.5507, 0.8035], ["Zr", 0.264, 0.0075, 0.903], ["Zr", 0.484, 0.7327, 0.6567], ["Hf", 0.436, 0.1343, 0.7115], ["O", 0.0188, 0.4084, 0.8991], ["O", 0.7973, 0.6358, 0.5492], ["O", 0.0147, 0.5741, 0.4868], ["O", 0.117, 0.914, 0.8841], ["O", 0.513, 0.5422, 0.4986], ["O", 0.995, 0.6485, 0.7505], ["O", 0.4221, 0.5875, 0.6786], ["O", 0.4082, 0.3366, 0.4683], ["O", 0.6155, 0.8772, 0.5735], ["O", 0.2185, 0.5374, 0.7197], ["O", 0.7405, 0.0988, 0.5909], ["Hf", 0.2567, 0.5613, 0.6548], ["O", 0.8865, 0.8737, 0.4689], ["O", 0.8963, 0.2971, 0.8403], ["Zr", 0.1743, 0.0954, 0.5414], ["O", 0.413, 0.7335, 0.5409], ["O", 0.6374, 0.6931, 0.8607], ["O", 0.146, 0.2438, 0.8047], ["O", 0.181, 0.5416, 0.973], ["O", 0.0635, 0.7174, 0.5775], ["Hf", 0.6746, 0.122, 0.772], ["O", 0.5605, 0.6368, 0.5973], ["Zr", 0.1242, 0.539, 0.9129], ["O", 0.1137, 0.663, 0.8641], ["Zr", 0.1818, 0.8628, 0.8199], ["O", 0.0262, 0.1144, 0.5738], ["O", 0.6773, 0.9905, 0.6688], ["O", 0.8633, 0.6395, 0.6349], ["Zr", 0.9816, 0.61, 0.8153], ["O", 0.9014, 0.1689, 0.6603], ["O", 0.4418, 0.0275, 0.8984], ["Hf", 0.7919, 0.031, 0.8921], ["O", 0.3291, 0.1436, 0.5002], ["O", 0.888, 0.8742, 0.9881], ["O", 0.8358, 0.8627, 0.8974], ["O", 0.6619, 0.7704, 0.4884], ["O", 0.4198, 0.2576, 0.849], ["O", 0.335, 0.2448, 0.7467], ["Zr", 0.4186, 0.2744, 0.6048], ["O", 0.2417, 0.9365, 0.5748], ["Hf", 0.757, 0.3792, 0.8119], ["Zr", 0.6638, 0.6749, 0.7888], ["O", 0.3315, 0.8692, 0.861], ["O", 0.7944, 0.256, 0.7612], ["O", 0.8922, 0.6311, 0.8792], ["O", 0.6591, 0.238, 0.4863], ["O", 0.8881, 0.8043, 0.694], ["O", 0.4924, 0.1737, 0.6529], ["O", 0.2701, 0.9579, 0.963], ["O", 0.0866, 0.0313, 0.4909], ["O", 0.2604, 0.5526, 0.5537], ["O", 0.9256, 0.2867, 0.9697], ["Hf", 0.9246, 0.9364, 0.7775], ["O", 0.4022, 0.8597, 0.4619], ["O", 0.9415, 0.1366, 0.9011], ["O", 0.2676, 0.7402, 0.7817], ["O", 0.9068, 0.4306, 0.7068], ["O", 0.1669, 0.2907, 0.5123], ["O", 0.4854, 0.353, 0.551], ["Hf", 0.5143, 0.8566, 0.8718], ["O", 0.9932, 0.8028, 0.8215], ["O", 0.7327, 0.0211, 0.9542], ["O", 0.565, 0.2383, 0.7406], ["O", 0.359, 0.3829, 0.9858], ["O", 0.988, 0.092, 0.7449], ["Hf", 0.986, 0.7833, 0.6354], ["Zr", 0.1651, 0.1006, 0.7533], ["Hf", 0.0123, 0.1576, 0.8438], ["O", 0.6309, 0.9985, 0.861], ["Zr", 0.9288, 0.2528, 0.7127], ["Hf", 0.5333, 0.8475, 0.5173], ["O", 0.5153, 0.7972, 0.8067]]}, "definitions": "The barrier for holes is the channel's valence edge less the insulator's, and that for electrons is the insulator's conduction edge less the channel's. By our own rule, the glass's valence edge passes over one filled level for every 20 anions, which in oxides usually puts it 0.2 to 0.7 eV under the highest, and with nitrogen can put it further. Its conduction edge passes over up to as many empty levels that are spread over fewer than ten atoms.", "run_times": ["r²SCAN and HSE06 on the channel's crystal in our DFT code (8 atoms): 227 s on 16 vCPUs (AMD EPYC).", "melt, quench and vibrations of the glass with PET-MAD, 6 runs (99 atoms): 1,323 to 3,395 s each on 4 vCPUs (AMD EPYC, Intel Xeon).", "r²SCAN relaxation of the glass in our DFT code, 6 runs (99 atoms): 97 to 280 s each on 16 vCPUs (AMD EPYC, Intel Xeon).", "levels of the glass in our DFT code, once with HSE06 and twice with dielectric-dependent PBE0, 6 runs (99 atoms): 339 to 911 s each on 16 vCPUs (AMD EPYC, Intel Xeon).", "melt and quench of the insulator on the channel with PET-MAD, 10 runs (224 atoms): 622 to 1,335 s each on 16 vCPUs (AMD EPYC, Intel Xeon).", "r²SCAN relaxation of the stack in our DFT code, 10 runs (224 atoms): 238 to 698 s each on 16 vCPUs (AMD EPYC, Intel Xeon)."]}